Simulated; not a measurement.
{"property": "migration barrier of a dopant or an impurity", "host": "MgO", "host_structure": "rock-salt", "guest": "Na", "defect": "interstitial Na", "charge": 1, "unpaired_electrons": 0, "choice_of_charge": "Only this charge was tried. It needn't be the stable one at a given Fermi level.", "definition": "The highest point of the lowest path that was found on which the guest can travel without end in at least one direction, counted from the defect's lowest form (a form is a relaxed local minimum), at a fixed charge and spin. As for diffusion in equilibrium, the path needn't pass through that form, though a guest that starts there has to get out of it first. The guest may take a host atom's site while that atom stays beside it (within 3.3 Å for the lowest form, unless the path has a lower one, and about 4.7 Å on the way, or 0.3 Å more in the larger cell). It leaves out the energy to form the defect, and any trapping at others.", "method": "Plane-wave PAW DFT in our DFT code, on the host's r²SCAN lattice, with the supercell fixed and all atoms free. Forms were relaxed from many starts and joined by climbing-image elastic bands, in r²SCAN at 420 eV, in 128 sites with one mean-value k-point. The search then went on from its low forms and hops in 250 sites with the Γ point. In all it took 72 relaxations and 34 bands in r²SCAN. r²SCAN's barrier is from single points on the deciding structures, at 520 eV with one mean-value k-point. HSE06's adds to each of those the change from r²SCAN to HSE06 in the 128-site cell, where both relaxed the forms and the bands. HSE06 had no search of its own. The barrier has no spin polarisation. Single points at 420 eV, with the searches' k-points, then tested the lowest form and the highest saddle against r²SCAN's triplet and, if that lay under 2.5 eV above, against a start with opposite spins. Warnings about magnetism can come from those. A charged cell has a uniform background, and no correction, which would nearly cancel in a barrier. There is no zero-point, thermal, spin–orbit or added dispersion term.", "known_errors": "Against measured barriers of interstitials, r²SCAN missed 13 in covalent semiconductors, mostly silicon, by 0.11 eV on average (at worst 0.75 too low); 5 of H, Li and He in TiO₂, SnO₂ and In₂O₃ by 0.42 eV on average (at worst 1.15 too low); and 10 loosely measured ones, most in nitrides, by 0.43 eV on average (at worst 1.15 too low). HSE06 did about as well. None was of a halogen or in HfO₂, ZrO₂ or Al₂O₃, and a measured barrier can include trapping or be along a harder direction. The search can miss a lower form or path. A second one, with other random starts and twice the effort, moved 3 of 97 barriers by over 0.1 eV. VASP, on the same structures, came within 0.02 eV of 18 r²SCAN barriers of closed-shell defects in hosts with a gap, on average, and 0.11 at worst.", "migration_barrier_eV": {"r2SCAN": 0.34, "HSE06": 0.31}, "r2SCAN_barrier_is_for_travel": "in all three dimensions", "directions": {"about": "These are r²SCAN's as relaxed, and those by extent count from form A. Directions and planes are in the conventional cell, and stand for their equivalents, which together may span more dimensions than one path does. All but the lowest had a lighter search, and so are upper bounds.", "r2SCAN_barriers_by_extent_of_travel_eV": {"in all three dimensions": 0.34}}, "path": {"about": "Structures and energies here are r²SCAN's as relaxed, before the final single points, and energies count from form A. A letter stands for all of a form's copies by symmetry, and a hop may be taken either way. Up to five of the lowest forms are listed, with those on the path. Other atoms than those named may lie well off their sites.", "forms": {"A": {"r2SCAN_energy_eV": 0.0, "is": "Na between the sites. Nearest to the guest are 4 O at 1.96 Å and 4 Mg at 2.17 Å."}, "B": {"r2SCAN_energy_eV": 0.07, "is": "Na 0.5 Å from a site of Mg, with a displaced Mg atom 2.1 Å from it. Nearest to the guest are 3 O at 2.03 to 2.04 Å, 1 Mg at 2.06 Å and 3 O at 2.50 Å."}}, "hops": [{"hop": 1, "between": ["A", "A"], "largest_moves": "Na by 2.1 Å", "r2SCAN_energies_along_it_eV": [0.0, 0.17, 0.34, 0.29, 0.08, 0.0], "is_the_highest": true}], "a_sequence_of_hops_that_repeats": [1], "at_the_highest_saddle": "Nearest to the guest are 2 O at 1.90 Å and 2 Mg at 2.06 Å."}, "r2SCAN_as_relaxed_by_sites_in_the_supercell_eV": {"128": 0.41, "250": 0.34, "128, for the larger cell's form and saddle": 0.41}, "structures": {"about": "The cells are the host's r²SCAN ones. The atoms are those within 4.5 Å of the guest, in Å from it, as r²SCAN relaxed them. The saddle needn't lie beside the lowest form.", "space_group": "Fm-3m (225)", "conventional_cell_ang": [[4.204, 0.0, 0.0], [0.0, 4.204, 0.0], [0.0, 0.0, 4.204]], "supercell_ang": [[0.0, 10.511, 10.511], [10.511, 0.0, 10.511], [10.511, 10.511, 0.0]], "lowest_form": ["Na 0.00 0.00 0.00", "O -1.13 1.13 1.13", "O -1.13 -1.13 -1.13", "O 1.13 -1.13 1.13", "O 1.13 1.13 -1.13", "Mg 1.25 1.25 1.25", "Mg -1.25 1.25 -1.25", "Mg 1.25 -1.26 -1.25", "Mg -1.25 -1.26 1.25", "Mg -3.18 1.07 1.07", "Mg -1.07 1.07 3.18", "Mg 1.07 -1.07 3.18", "Mg -3.18 -1.07 -1.07", "Mg 3.18 -1.07 1.07", "Mg 3.18 1.07 -1.07", "Mg 1.07 1.07 -3.18", "Mg -1.07 -1.07 -3.18", "Mg -1.07 3.18 1.07", "Mg 1.07 3.18 -1.07", "Mg 1.07 -3.18 1.07", "Mg -1.07 -3.18 -1.07", "O -3.19 1.07 -1.07", "O -3.19 -1.07 1.07", "O -1.07 -1.07 3.19", "O 3.19 1.07 1.07", "O 3.19 -1.07 -1.07", "O 1.07 1.07 3.19", "O -1.07 1.07 -3.19", "O 1.07 -1.07 -3.19", "O 1.07 3.19 1.07", "O -1.07 3.19 -1.07", "O -1.07 -3.19 1.07", "O 1.07 -3.19 -1.07"], "highest_saddle": ["Na 0.00 0.00 0.00", "O -1.34 0.00 1.34", "O 1.34 0.00 -1.34", "Mg 1.46 0.00 1.46", "Mg -1.46 0.00 -1.46", "O 1.04 -1.93 1.04", "O -1.05 -1.93 -1.04", "O 1.04 1.93 1.04", "O -1.05 1.93 -1.04", "Mg 1.13 -2.07 -1.13", "Mg -1.13 -2.07 1.13", "Mg -1.13 2.07 1.13", "Mg 1.13 2.07 -1.13", "Mg 3.26 0.00 -1.11", "Mg -1.11 0.00 3.26", "Mg 1.11 0.00 -3.26", "Mg -3.26 0.00 1.11", "O 3.30 0.00 1.09", "O 1.09 0.00 3.30", "O -1.09 0.00 -3.30", "O -3.30 0.00 -1.09", "O 3.21 -2.11 -1.06", "O -1.06 -2.11 3.21", "O 1.06 -2.11 -3.21", "O -3.21 -2.11 1.06", "O 3.21 2.11 -1.06", "O -1.06 2.11 3.21", "O 1.06 2.11 -3.21", "O -3.21 2.11 1.06", "Mg 3.22 -2.11 1.04", "Mg 1.04 -2.11 3.22", "Mg -1.04 -2.11 -3.22", "Mg -3.22 -2.11 -1.04", "Mg 3.22 2.11 1.04", "Mg -1.04 2.11 -3.22", "Mg 1.04 2.11 3.22", "Mg -3.22 2.11 -1.04", "O 1.05 -4.14 -1.05", "O -1.05 -4.14 1.05", "O 1.05 4.15 -1.05", "O -1.05 4.15 1.05", "Mg 1.05 -4.16 1.05", "Mg -1.05 -4.16 -1.05", "Mg 1.05 4.16 1.05", "Mg -1.05 4.16 -1.05"]}, "warnings_in_any_run_including_those_set_aside": {"cutoff_below_recommended": "The cutoff of 420 eV is below the recommended 500 eV.", "neb_end_point": "The first end point is at least 0.059 eV higher than another geometry on the same side of the energy maximum, so the barrier from this end point is underestimated.", "lost_moment": "An atom or the cell lost its initial magnetic moment."}, "run_times": ["a first look at one charge, with several r²SCAN relaxations side by side, in our DFT code (129 atoms): 104 s on 16 vCPUs (AMD EPYC).", "a stretch of the search, which is many r²SCAN relaxations and elastic bands, in our DFT code, 2 runs (129 to 251 atoms): 729 to 5,145 s each on 16 vCPUs (AMD EPYC).", "r²SCAN single point, in our DFT code, 2 runs (129 atoms): 22 to 25 s each on 16 vCPUs (AMD EPYC).", "r²SCAN single point, at the higher cutoff and on the finer mesh, in our DFT code, 3 runs (251 atoms): 58 to 75 s each on 16 vCPUs (AMD EPYC).", "relaxations in r²SCAN and then in HSE06, in our DFT code, 2 runs (129 atoms): 101 to 117 s each on 16 vCPUs (AMD EPYC).", "elastic bands in r²SCAN and then in HSE06, with their ends' relaxations, in our DFT code (129 atoms): 463 s on 16 vCPUs (AMD EPYC).", "HSE06 single point, in our DFT code (129 atoms): 84 s on 16 vCPUs (AMD EPYC).", "r²SCAN single points that test a closed shell against spin-polarised states, in our DFT code, 3 runs (129 to 251 atoms): 64 to 141 s each on 16 vCPUs (AMD EPYC)."]}